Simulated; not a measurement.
{"formula": "C22H22CoN8O6S2", "space_group": "P-1", "property": "relaxed structure and formation energy", "method": {"name": "r²SCAN+rVV10", "program": "dft", "known_error": "On molecular and organic crystals with hydrogen in our tests, none with a Hubbard U, it put 14 formation energies 0.1 eV per atom below their measured enthalpies, and made volumes 5% too small, on average. Its competing phases and elements may have used any of our builds. Put on one zero, their energies agreed within 0.13 meV per atom in nine of ten, but about one magnetic run in fifty ended in another state."}, "notes": ["The hull is built from a list of measured and predicted phases of these elements, in the same method. Most of those were relaxed by a learned potential and then loosely by DFT, which in a few left the potential's cell as it was.", "In our tests the cohesive energies of 22 transition metals missed by 0.4 eV per atom on average, and a compound carries its elements' errors in proportion.", "The formation energy leaves out zero-point energy, which matters with so much hydrogen, and in our tests those of compounds rich in N–H bonds lay 0.06 to 0.19 eV per atom below their measured enthalpies.", "An organic compound can lie far above the hull and still keep, since its bonds change only over high barriers.", "The groups are judged by their atoms' distances, and leave out bonds to metals.", "A label such as C1 counts that element's sites, in the structure's order.", "Our list of phases has no other structure of this formula, so none was compared.", "Without a U, the gap in r²SCAN+rVV10 of a compound with moments on an open d shell can be several times too narrow.", "r²SCAN+rVV10 can choose the wrong magnetic order, or give one to a crystal that really has none."], "caution": "Some of these results are doubtful; see the notes after them.", "values": {"formation_energy_eV_per_atom": -0.232, "energy_above_hull_meV_per_atom": 222, "cohesive_energy_eV_per_atom": 4.95, "band_gap_eV": 1.74, "gap_is_direct": true, "least_direct_gap_eV": 1.74, "density_g_per_cm3": 1.66, "volume_Å3_per_atom": 10.16, "magnetic_order": "ferromagnetic", "kind_of_order_is_decided_in_this_method": false, "net_moment_μB_per_formula_unit": 3.0, "covalent_groups_of_non_metals_per_formula_unit": {"C3H4N2": 4, "C10H6O6S2": 1}, "dimensions_of_bonding": 1, "is_polar": false, "nearest_neighbours_Å": {"N–H": 1.02, "C–H": 1.08, "C–N": 1.32, "C–C": 1.37, "O–S": 1.46, "Co–N": 2.1}, "neighbours": {"Co": "4 N (2 at 2.10 and 2 at 2.11 Å) and 2 O at 2.17 Å [CoN₄O₂ octahedron, angles 87 to 93°]", "C1 and C3": "1 H at 1.08 Å and 2 N at 1.32 to 1.35 Å (N–C–N 111°)", "C2, C4, C7 and C8": "1 H at 1.08 Å, 1 C at 1.37 Å and 1 N at 1.37 to 1.38 Å (C–C–N 106 to 109°)", "C5, C6 and C9": "1 H at 1.08 Å and 2 C at 1.37 to 1.42 Å (C–C–C 120 to 121°)", "C10": "3 C (1 at 1.42 and 2 at 1.43 Å)", "C11": "2 C at 1.37 and 1.43 Å (121° apart) and 1 S at 1.78 Å", "O1 and O3": "1 S at 1.46 to 1.47 Å", "O2": "1 S at 1.46 Å and 1 Co at 2.17 Å (S–O–Co 155°)", "N1 and N2": "2 C at 1.32 to 1.38 Å (106° apart) and 1 Co at 2.10 to 2.11 Å", "N3 and N4": "1 H at 1.02 Å and 2 C at 1.34 to 1.37 Å (C–N–C 108°)", "H1, H2, H3, H4, H5, H7, H9, H10 and H11": "1 C at 1.08 Å", "H6 and H8": "1 N at 1.02 Å, facing 1 O at 1.81 Å (N–H···O 156 to 168°)", "S": "3 O (2 at 1.46 and 1 at 1.47 Å) and 1 C at 1.78 Å"}, "lowest_mixture_of_other_formulas": [{"formula": "NH4CH2O2N", "space_group": "Ibam", "share_of_atoms": 0.541, "formation_energy_eV_per_atom": -0.731, "structure_is_from": "the Materials Project"}, {"formula": "C", "share_of_atoms": 0.3}, {"formula": "(NH4)2S", "space_group": "Fm-3m", "share_of_atoms": 0.06, "formation_energy_eV_per_atom": -0.377, "structure_is_from": "OQMD"}, {"formula": "C3H6N6", "space_group": "P2_1/c", "share_of_atoms": 0.055, "formation_energy_eV_per_atom": -0.23}, {"formula": "CoS2", "space_group": "Pa-3", "share_of_atoms": 0.025, "formation_energy_eV_per_atom": -0.504, "structure_is_from": "the Materials Project"}, {"formula": "Co3S4", "space_group": "Fd-3m", "share_of_atoms": 0.019, "formation_energy_eV_per_atom": -0.559, "structure_is_from": "the Materials Project"}], "energy_above_that_mixture_meV_per_atom": 222}, "structure": {"cell": {"a": 7.833, "b": 9.587, "c": 9.88, "alpha": 59.88, "beta": 85.89, "gamma": 75.34}, "sites": [["Co", "1a", 0, 0, 0], ["C", "2i", 0.16, 0.174, 0.6856], ["C", "2i", 0.1366, 0.9377, 0.7236], ["C", "2i", 0.1793, 0.2522, 0.008], ["C", "2i", 0.1877, 0.0209, 0.5742], ["C", "2i", 0.2458, 0.609, 0.6227], ["C", "2i", 0.2577, 0.5947, 0.4909], ["C", "2i", 0.3297, 0.9994, 0.1583], ["C", "2i", 0.4116, 0.1007, 0.1746], ["C", "2i", 0.397, 0.5554, 0.7216], ["C", "2i", 0.4224, 0.5282, 0.4498], ["C", "2i", 0.4419, 0.5141, 0.3124], ["O", "2i", 0.1426, 0.4684, 0.2694], ["O", "2i", 0.171, 0.7528, 0.1407], ["O", "2i", 0.3253, 0.5669, 0.0463], ["N", "2i", 0.1189, 0.0347, 0.7917], ["N", "2i", 0.1842, 0.0953, 0.0538], ["N", "2i", 0.2026, 0.1704, 0.5527], ["N", "2i", 0.3144, 0.2599, 0.0785], ["H", "2i", 0.0825, 0.361, 0.9251], ["H", "2i", 0.1577, 0.2788, 0.7001], ["H", "2i", 0.1126, 0.8154, 0.7875], ["H", "2i", 0.1183, 0.6595, 0.6523], ["H", "2i", 0.1404, 0.6358, 0.4163], ["H", "2i", 0.2161, 0.2713, 0.448], ["H", "2i", 0.2135, 0.989, 0.4832], ["H", "2i", 0.3356, 0.3669, 0.0656], ["H", "2i", 0.3653, 0.8658, 0.2125], ["H", "2i", 0.3873, 0.5677, 0.8251], ["H", "2i", 0.4712, 0.9244, 0.7579], ["S", "2i", 0.2565, 0.5812, 0.1811]], "relaxed_in": "r²SCAN+rVV10", "before_relaxation": {"source": "a measured one from the Crystallography Open Database", "space_group": "P-1", "cell": {"a": 8.232, "b": 9.709, "c": 9.757, "alpha": 60.6, "beta": 86.87, "gamma": 73.92}, "sites": [["Co", "1a", 0, 0, 0], ["C", "2i", 0.1445, 0.1732, 0.6846], ["C", "2i", 0.1548, 0.9308, 0.7283], ["C", "2i", 0.1649, 0.2358, 0.0356], ["C", "2i", 0.198, 0.0136, 0.5783], ["C", "2i", 0.2616, 0.5851, 0.643], ["C", "2i", 0.2656, 0.5778, 0.5063], ["C", "2i", 0.3312, 0.9938, 0.1462], ["C", "2i", 0.4098, 0.0896, 0.1663], ["C", "2i", 0.4135, 0.539, 0.7352], ["C", "2i", 0.4227, 0.5241, 0.4539], ["C", "2i", 0.433, 0.5153, 0.3116], ["O", "2i", 0.1401, 0.4739, 0.2828], ["O", "2i", 0.1681, 0.7501, 0.1391], ["O", "2i", 0.3026, 0.5512, 0.0559], ["N", "2i", 0.12, 0.0325, 0.7936], ["N", "2i", 0.178, 0.0865, 0.062], ["N", "2i", 0.1916, 0.1674, 0.553], ["N", "2i", 0.3033, 0.2441, 0.0922], ["H", "2i", 0.07, 0.336, 0.984], ["H", "2i", 0.136, 0.27, 0.694], ["H", "2i", 0.147, 0.822, 0.788], ["H", "2i", 0.151, 0.62, 0.674], ["H", "2i", 0.162, 0.612, 0.445], ["H", "2i", 0.19, 0.254, 0.461], ["H", "2i", 0.23, 0.99, 0.494], ["H", "2i", 0.32, 0.336, 0.078], ["H", "2i", 0.365, 0.875, 0.193], ["H", "2i", 0.407, 0.542, 0.829], ["H", "2i", 0.474, 0.943, 0.78], ["S", "2i", 0.2469, 0.5773, 0.1875]]}}, "measured": ["Measured at 100 K: a = 8.232 Å, b = 9.709 Å, c = 9.757 Å, α = 60.60°, β = 86.87° and γ = 73.92° (Inorganic Chemistry, 2009; COD 4302760). The relaxed volume is 4.7% smaller. In the measured cell, the relaxed fractional coordinates put every atom but H within 0.28 Å of its measured place, and every H within 0.52 Å. A measured place of H is often rough, above all where it was found with X-rays, which hardly see H and put it too near the atom that it is bonded to."], "notes_on_the_results": {"notes": ["DFT reaches this structure both by itself and after a learned potential has taken the relaxation's first steps. No distortion of lower symmetry was looked for, except any that an order of spins or orbitals brings, so the crystal may be unstable against one.", "Through its 2 O and 4 N, Co shares corners with 2 S. Through its 3 O, S shares a corner with 1 Co. That count leaves out C.", "The strongest bonds, judged by their lengths, form chains, and the shortest contact between those is O–H at 1.81 Å. Between atoms other than H it is O–N at 2.78 Å.", "The formation energy is relative to ferromagnetic fcc Co (lower in r²SCAN+rVV10 than its usual form), graphite, O₂ molecules, N₂ molecules, H₂ molecules and orthorhombic S₈.", "The magnetic order is undecided, since the lowest states are too close to rank with confidence. The spins lie 7.8 Å or more apart and hardly couple, so they would be paramagnetic at all but the lowest temperatures.", "With one of its ions in another spin state, the crystal lies lower than in the state to which the values belong.", "The band gap is direct, at the zone-boundary point k = (0.5, 0.5, 0). Both edges of the gap belong to the minority spin. The valence bands are as high at the zone-boundary point k = (0, 0.5, 0), to within 0.01 eV. The conduction bands are as low at the zone-boundary point k = (0.5, 0, −0.5), to within 0.01 eV. Here k is in the reciprocal axes of the conventional cell."]}, "run_times": {"relaxation_and_ground_state": ["The learned potential PET-OMat, first guess at the structure, which DFT may not use (61 atoms): 27 s on 4 vCPUs (Intel Xeon).", "r²SCAN+rVV10 single point, 17 runs: from 11 s (61 atoms, 18 k-points, light settings) to 44 s (61 atoms, 18 k-points, spin-polarised) on 16 vCPUs (AMD EPYC), summing to 8.0 min.", "r²SCAN+rVV10 relaxation, 6 runs (spin-polarised): from 37 s (61 atoms, 18 k-points, 2 steps) to 2.7 min (61 atoms, 18 k-points, 18 steps) on 16 vCPUs (AMD EPYC), summing to 9.3 min.", "r²SCAN+rVV10 single point with band energies, 2 runs (61 atoms, 80 k-points, spin-polarised): 2.3 min (bands at 89 k-points) and 2.3 min (bands at 52 k-points) on 16 vCPUs (AMD EPYC).", "r²SCAN+rVV10 single point, 2 runs (61 atoms, 80 k-points, spin-polarised): 76 to 92 s each on 16 vCPUs (AMD EPYC).", "r²SCAN+rVV10 relaxation, 2 runs (61 atoms, spin-polarised): 74 s (80 k-points, 2 steps) and 96 s (18 k-points, 14 steps) on 16 vCPUs (AMD EPYC).", "Together these used 7.4 vCPU-hours."]}}